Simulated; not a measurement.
{"formula": "ScZrN", "space_group": "P3m1", "property": "electric field gradients and quadrupole couplings", "method": {"name": "r²SCAN", "program": "dft", "known_error": "In our tests on 74 crystals, none a known magnet or with a U, 83 quadrupole couplings lay typically 10% from the measured ones, but small ones can be far off, and in four salts with nearly degenerate d orbitals Fe's Mössbauer splittings were mostly 1.6 to 3 times too large."}, "notes": ["The gradients are for atoms at rest. Vzz is the tensor's principal value of largest size. A coupling is the size of eQVzz/h, for the isotope's tabulated quadrupole moment Q (Stone, IAEA, INDC(NDS)-0833, 2021).", "The gradients are those of the magnetic state, whose order, uneven filling of the orbitals or slight distortion can give a site a gradient or an asymmetry that the structure's symmetry forbids. Where it makes a site's atoms differ, the largest is given. An NQR line leaves out the hyperfine field of that order, which would split it.", "The remaining notes are on the crystal's structure and ground state.", "r²SCAN can give a metal moments that are too large, or that the real one lacks, and can choose the wrong order."], "caution": "Some of these results are doubtful; see the notes after them.", "values": {"sites": {"Sc": {"Vzz_1e21_V_per_m2": -1.0, "asymmetry": 0.0, "Vzz_axis": "along c", "isotope": "45Sc", "quadrupole_coupling_size_MHz": 5.31, "highest_NQR_line_MHz": 1.14}, "Zr": {"Vzz_1e21_V_per_m2": 3.56, "asymmetry": 0.0, "isotope": "91Zr", "quadrupole_coupling_size_MHz": 15.2, "highest_NQR_line_MHz": 4.55}, "N": {"Vzz_1e21_V_per_m2": -0.14, "asymmetry": 0.0, "isotope": "14N", "quadrupole_coupling_size_MHz": 0.071, "highest_NQR_line_MHz": 0.053}}}, "structure": {"cell": {"a": 3.243, "c": 5.351}, "sites": [["Sc", "1a", 0, 0, 0], ["Zr", "1b", "1/3", "2/3", 0.4634], ["N", "1c", "2/3", "1/3", 0.2241]], "relaxed_in": "r²SCAN", "starting_structure": "a calculated one from the Alexandria database"}, "ground_state": {"method": "r²SCAN", "program": "dft", "energy_above_hull_meV_per_atom": 101, "magnetic_order": "ferromagnetic", "kind_of_order_is_decided_in_this_method": false}, "notes_on_the_results": {"notes": ["At Zr and N, a coarser mesh of k-points may change the gradient by up to a quarter, or by 0.04 × 10²¹ V/m² where it is small."]}, "run_times": {"this_property": ["r²SCAN single point with electric field gradients, 2 runs (3 atoms, spin-polarised): 39 s (9,375 k-points) and 77 s (24,276 k-points) on 16 vCPUs (AMD EPYC)."]}}